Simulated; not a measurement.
{"formula": "Na3AgO2", "space_group": "Ibam", "property": "point defect", "of": {"defect": "interstitial O"}, "method": {"name": "r²SCAN supercell at one k-point, searched from several starting structures in PBEsol, corrected for its size, and set against HSE06's band edges", "program": "VASP 6.6.1, with our DFT code for the band edges and the permittivity, and pydefect 0.10.1 for the correction"}, "notes": ["Charges from 0 to −2 were calculated, in a supercell of 60 atoms whose images lie 10.2 Å apart. There, at one mean-value k-point, away from Γ, VASP relaxed nine defect structures with PBEsol, and then, with r²SCAN, the best at each charge that the defect held. A relaxation stops, often at its first step in the second functional, once it is predicted to gain under 4 meV more in the first or 8 meV in the second, and that gain is counted. One that runs out of steps may have up to 50 meV left. The size correction (after Kumagai and Oba) uses a static permittivity of 6.8 to 7.1 by axis.", "O₂ is taken as no richer than at 1000 K and 1 bar, and all else is at 0 K.", "Each charge's spin was chosen at a k-point that splits degenerate levels, and in PBEsol unless another came close there, so a higher one may be the true one. Only its likeliest places were calculated, so a lower one may have been missed. Only the nearest neighbours are listed, so longer bonds may be left out.", "The remaining notes are on the crystal's structure and ground state.", "r²SCAN puts Cu's and Ag's filled d levels too high, so such a compound's gap is typically 0.8 to 1.5 eV too narrow, and can close."], "caution": "Some of these results are doubtful; see the notes after them.", "structure": {"cell": {"a": 5.432, "b": 10.843, "c": 5.882}, "sites": [["Na", "4a", 0, 0, 0.25], ["Na", "8g", 0, 0.2604, 0.25], ["Ag", "4d", 0.5, 0, 0], ["O", "8j", 0.2258, 0.1353, 0]], "relaxed_in": "r²SCAN", "starting_structure": "a measured one from the Crystallography Open Database"}, "values": {"host_band_gap_eV": 2.28, "stable_charges": [0, -1], "further_charges_may_be_stable": true, "transition_levels": [{"charges": "0/-1", "above_valence_band_eV": 0.93, "below_conduction_band_eV": 1.34}], "formation_energy_with_fermi_level_at_valence_band_top_eV": {"0": 1.69, "-1": 2.63, "-2": 5.11}, "formation_energy_with_fermi_level_in_mid_gap_eV": 1.49, "growth_for_these_energies": {"favours_the_defect": "most", "chemical_potentials_from_elements_at_0_K_eV": {"O": -1.1}, "in_equilibrium_with": ["O₂ gas at 1000 K and 1 bar"]}, "opposite_growth": {"chemical_potentials_from_elements_at_0_K_eV": {"O": -1.73}, "in_equilibrium_with": ["elemental Ag", "solid Na₂O from the Materials Project"], "adds_to_formation_energy_eV": 0.63}, "unpaired_electrons": {"0": 0, "-1": 1}}, "ground_state": {"method": "r²SCAN", "program": "our DFT code", "energy_above_hull_meV_per_atom": 0, "magnetic_order": "none"}, "notes_on_the_results": {"notes": ["Aligned by the mean electrostatic potential, HSE06's valence-band top lies 0.53 eV below r²SCAN's, and its conduction-band bottom 0.20 eV above r²SCAN's, whose gap is 1.55 eV with the supercell's settings. Unless it is said below, a deep level stays put while those edges move, so its depth changes by that edge's shift.", "At a charge of −1, with one unpaired electron and 75% of the atoms' spin on one O and one Ag, it has 1 Ag at 2.13 Å and 6 Na at 2.27 to 2.33 Å. At a charge of 0, it has 1 O at 1.49 Å, and one O atom has moved 0.7 Å away from it.", "From its element at 0 K, whatever else that would form, it costs 1.10 eV less.", "At a charge of 0 the defect can capture an electron from the conduction-band bottom, which frees 1.34 eV. Its luminescence isn't settled, since with the atoms held the charge of −1 didn't stay on the defect, so these numbers are only for information. The atoms then rearrange, by 11.7 amu^½ Å in mass-weighted distance, and give 1.93 eV to phonons, which is more than that, so it gives off no light. Of that relaxation, 0.04 eV is the correction for the cell's size, mostly for the ions' polarisation beyond it. The motion and its forces are only those within the cell. An atom moves by 1.5 Å or more, so that distance is too long if a like site lies nearer. By the forces that set off that motion, the phonons' mean energy is 6 meV, and so the Huang–Rhys factor is 303. The two states' parabolas cross 0.05 eV up, which is the classical barrier to capture without light. Any error in HSE06's gap passes into these energies.", "No run was made at a positive charge, since the search stops where PBEsol shows no level of the defect's own for more holes, so such a state isn't ruled out.", "The remaining notes are on the crystal's structure and ground state.", "Learned potentials relaxed some other structures of this formula and put them higher, and DFT didn't calculate them, so one may still be lower."], "on_the_method": {"known_error": "This sort of defect wasn't checked systematically, but donors' levels deeper than 0.1 eV were 0.4 eV from measured ones on average, and anion vacancies' 0.6 eV; formation energies were 0.5 eV off for Schottky and Frenkel pairs, nearly all in halides, and a like calculation of neutral oxygen vacancies was 0.8 eV off."}}, "run_times": {"this_property": ["Our DFT code, r²SCAN single point (12 atoms, 72 k-points): 8 s on 4 vCPUs (AMD EPYC).", "Our DFT code, HSE06 single point with band energies (12 atoms, 75 k-points, bands at 1 k-point): 37 s on 16 vCPUs (AMD EPYC).", "Our DFT code, r²SCAN single point with band energies (12 atoms, 135 k-points, bands at 4 k-points): 12 s on 4 vCPUs (AMD EPYC).", "Our DFT code, r²SCAN DFPT Γ-point phonons, permittivity and Born charges with their ground state (12 atoms, 96 k-points, further k-points of its own for the field's response): 38 s on 16 vCPUs (AMD EPYC).", "pydefect, finite-size charge corrections, 8 runs: 2 to 3 s each on 4 vCPUs (Intel Xeon), summing to 18 s.", "Its runs, timed or not, include those on the perfect crystal, and any on an element, but not those behind its hull of competing phases."]}}